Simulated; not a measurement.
{"material": "amorphous SiO₂/largely crystalline HfO₂ with an oxide layer of 50% Pr and 50% Zr", "family": "dipole layers between amorphous silica and largely crystalline hafnia", "design": {"dopant": "Zr", "codopant": "Pr", "share": 50}, "added_cations_1e14_per_cm2": {"Pr": 3.63, "Zr": 3.63}, "method": "Learned potentials made this structure. NEP89 quenched the two films, and PET-MAD relaxed them, and then, with every mass set to 25 u, melted the middle of the stack at 5000 K, held it at 3200 K for 4.5 ps, cooled it to 1400 K in 9 ps and then to 100 K, and relaxed it. r²SCAN in our DFT code at 500 eV (PAW, Γ point, dipole correction) then relaxed it for up to 12 steps, towards 0.12 eV/Å. Atoms tagged 0 stayed where the potentials put them, and those tagged 2 moved as one body. The undoped stacks' and crystalline oxides' values were calculated beforehand in our DFT code, with the same PAW files. A threshold shift is the vacuum step of a blank, which is the same stack with a layer of HfO₂, less this stack's. The learned potential is poor for open 4f shells, so it melted La in place of Pr, and only the DFT relaxation tells the two apart. There Pr is trivalent, with its 4f electrons held in the core, so their levels are left out of the gap.", "check_against_measurements": "This method missed its check: for six elements, differences between mean shifts were 0.32 V off, where 0.25 was allowed and predicting no change gives 0.44. That supports a large change's direction, and not its size. The other quantities are unchecked. No measured shift was compared for Pr. No measured shift was compared for Zr.", "limits": "There is no silicon channel, gate metal or fixed charge, and the layer was put at the interface by hand. The potentials have no explicit long-range electrostatics. PET-MAD's energies favour large dipoles more than r²SCAN's do, so it probably exaggerates differences between layers. The slab's free faces can set its gap. The melt's height is fixed by an assumed volume for each oxide, which the added thickness mostly repeats.", "note": "This is one small glass. Its step scatters from glass to glass by 0.6 to 1.2 V, depending on the layer, so only the mean of many is a prediction. A state's shares are as our DFT code divides it among the atoms, and another division would give other shares.", "caution": "Some of these results are doubtful; see the notes after them.", "zero_of_the_shifts": "The blank only adds HfO₂ to HfO₂, which should shift nothing, yet its vacuum step lies 0.26 ± 0.05 V from that of the stack with no layer, for an unknown cause. So the zero of these shifts is unsure by about that much, and those from the blank were mostly more negative than the measured ones.", "threshold_shift_of_all_cells_V": {"mean": -0.477, "standard_error": 0.066, "cells": 127, "mean_from_the_stack_with_no_layer": -0.214}, "r2SCAN": {"vacuum_step_hafnia_less_silica_eV": -0.625, "slab_gap_eV": 3.585, "highest_filled_state_shares": {"O": 0.94, "Si": 0.0, "Hf": 0.05, "Zr": 0.0, "Pr": 0.0}, "lowest_empty_state_shares": {"O": 0.41, "Si": 0.04, "Hf": 0.0, "Zr": 0.36, "Pr": 0.19}, "threshold_shift_V": -1.374, "largest_force_left_eV_per_angstrom": 0.078, "dopants": {"Pr": {"effective_coordination_number": 5.56, "oxygen_bond_angstrom": 2.435, "share_of_its_oxygens_on_Si": 0.48, "share_of_its_oxygens_on_Hf": 0.52}, "Zr": {"effective_coordination_number": 4.6, "oxygen_bond_angstrom": 2.033, "share_of_its_oxygens_on_Si": 0.53, "share_of_its_oxygens_on_Hf": 0.42}}, "Si_O_Si_bridges": 40, "oxygens_on_one_Si": 16, "O_O_bonds": 0}, "HSE06_on_that_structure": {"vacuum_step_hafnia_less_silica_eV": -0.726, "slab_gap_eV": 4.644}, "structure_from_the_learned_potentials": {"cell_angstrom": [10.5, 10.5, 29.0], "elements": "O O O O Si O O Si O O O Si O O Si O O Si O O O O O O O O O O Si O Si O Si O O Si O Si O O O O Si O Si O O Si O O Si Si Si O O Si O O O O O Si Si O Si Si O Si Si Si O O O O O O O O O O O Hf Hf O Hf Hf O O O O O O O O O O O O O Hf O Hf O Hf O O O Hf O O O O Hf O O O O O Hf O Hf O Hf Hf Hf Hf Hf Hf Hf Hf O O O Hf Hf O O Hf O O O Hf O Hf O Zr O O Zr Zr Pr O Zr O Pr O Pr Pr O O O O O O O O", "tags": "1011110101001111001100110100100110001000100101010101011100000001010010011121111122212121112221212222221212111222111122121121111121221222222211121111111111111111111111", "positions_angstrom": [[0.958, 2.027, 9.663], [8.316, 8.392, 5.345], [5.995, 3.863, 11.149], [9.74, 8.022, 14.289], [2.294, 2.846, 12.368], [7.763, 7.651, 12.156], [6.318, 6.711, 5.167], [3.657, 7.142, 13.322], [1.421, 1.264, 5.42], [4.517, 2.084, 9.622], [6.534, 1.057, 5.846], [5.37, 5.598, 5.858], [6.497, 0.49, 10.329], [4.222, 4.864, 9.363], [10.345, 9.416, 13.778], [0.892, 3.422, 11.798], [9.181, 1.003, 5.487], [1.27, 0.757, 8.718], [9.737, 2.203, 14.067], [9.4, 1.736, 11.454], [0.269, 9.429, 5.621], [5.67, 9.144, 5.653], [9.047, 10.256, 13.073], [3.577, 7.461, 9.103], [2.613, 5.385, 7.462], [5.994, 7.495, 10.352], [7.86, 4.992, 8.023], [8.038, 2.604, 7.203], [4.634, 3.611, 10.367], [3.978, 0.631, 5.621], [2.709, 4.539, 6.077], [8.676, 6.204, 9.955], [4.477, 8.046, 10.315], [3.137, 3.019, 6.374], [5.168, 0.045, 7.919], [8.206, 8.943, 8.246], [1.464, 10.026, 9.755], [0.126, 0.5, 6.004], [1.202, 4.577, 5.485], [2.591, 0.856, 7.791], [3.512, 3.559, 11.588], [9.595, 8.329, 7.667], [6.825, 8.054, 5.928], [3.57, 7.824, 11.679], [2.78, 1.459, 6.29], [2.421, 1.211, 12.154], [8.992, 4.563, 5.683], [7.699, 7.348, 10.569], [10.44, 6.802, 5.693], [4.315, 9.741, 10.294], [10.389, 5.257, 6.166], [3.185, 2.608, 15.22], [3.793, 6.082, 8.302], [0.86, 9.117, 12.526], [9.552, 3.777, 9.882], [8.902, 1.436, 12.986], [3.939, 5.173, 5.19], [8.042, 10.459, 7.68], [7.034, 8.044, 7.557], [0.086, 0.824, 7.616], [4.993, 6.322, 7.259], [9.786, 8.22, 6.052], [7.77, 4.099, 6.673], [8.152, 8.767, 9.846], [9.235, 4.966, 8.892], [5.175, 0.591, 9.461], [6.305, 4.276, 6.015], [5.329, 0.082, 6.296], [10.435, 2.724, 10.703], [7.97, 1.132, 6.568], [10.423, 5.112, 7.8], [5.034, 6.315, 13.494], [5.05, 5.4, 18.228], [9.925, 7.102, 20.148], [5.874, 7.137, 23.779], [1.969, 7.312, 19.598], [5.022, 1.979, 18.0], [0.054, 3.644, 19.988], [7.32, 0.074, 19.969], [8.205, 6.822, 16.262], [8.637, 1.885, 22.017], [1.917, 8.882, 23.406], [4.503, 0.134, 22.306], [2.16, 1.667, 16.039], [9.751, 3.636, 22.306], [6.467, 5.235, 19.747], [5.915, 5.38, 21.823], [3.741, 8.644, 14.026], [10.394, 1.448, 17.954], [7.284, 7.164, 19.791], [8.316, 7.132, 23.832], [3.064, 0.133, 23.83], [3.388, 5.384, 22.018], [3.384, 3.921, 16.22], [0.624, 7.135, 23.778], [10.42, 6.072, 17.76], [5.874, 3.633, 23.781], [0.666, 8.882, 21.82], [3.065, 3.633, 23.833], [1.916, 5.383, 23.405], [8.316, 0.133, 23.83], [7.169, 8.882, 23.407], [9.965, 8.882, 18.163], [1.917, 1.881, 23.406], [3.354, 7.18, 16.552], [0.665, 5.384, 21.819], [10.039, 0.16, 20.173], [0.681, 8.868, 19.723], [4.781, 7.163, 20.227], [3.388, 1.884, 22.017], [8.639, 8.882, 22.016], [8.636, 5.384, 22.016], [8.646, 7.24, 18.226], [8.762, 0.494, 16.239], [1.981, 10.25, 19.137], [0.554, 10.351, 14.836], [8.315, 3.635, 23.833], [5.915, 1.875, 21.824], [3.656, 6.907, 18.568], [0.664, 1.874, 21.822], [3.878, 3.685, 18.27], [4.396, 10.453, 16.383], [7.167, 1.881, 23.408], [6.142, 8.887, 19.674], [3.703, 0.369, 18.323], [0.671, 5.537, 19.523], [0.812, 1.798, 19.647], [8.386, 4.703, 16.269], [4.502, 3.634, 22.31], [6.367, 1.928, 19.731], [3.065, 7.133, 23.831], [5.916, 8.881, 21.823], [4.747, 0.19, 20.044], [9.753, 0.134, 22.304], [7.168, 5.383, 23.408], [3.388, 8.883, 22.016], [0.624, 3.635, 23.775], [4.503, 7.135, 22.307], [5.875, 0.134, 23.779], [0.624, 0.134, 23.778], [10.174, 3.814, 16.092], [8.713, 0.132, 18.305], [4.794, 3.632, 20.125], [9.753, 7.134, 22.304], [4.58, 8.78, 18.226], [2.292, 9.867, 11.534], [6.905, 3.533, 15.77], [4.624, 2.211, 14.609], [0.016, 1.562, 15.853], [7.892, 7.295, 14.315], [1.566, 5.499, 15.797], [7.916, 5.327, 14.205], [4.662, 8.628, 15.814], [2.397, 5.09, 18.492], [5.968, 4.081, 13.469], [7.284, 1.55, 13.19], [6.537, 1.339, 15.989], [6.717, 9.951, 12.294], [7.552, 1.771, 18.107], [7.371, 3.552, 20.206], [7.883, 5.228, 18.199], [7.382, 8.976, 17.98], [2.623, 2.194, 18.915], [2.353, 6.364, 13.809], [6.453, 8.746, 14.733], [2.318, 3.246, 13.942]]}, "structure_after_r2SCAN": {"cell_angstrom": [10.5, 10.5, 29.0], "elements": "O O O O Si O O Si O O O Si O O Si O O Si O O O O O O O O O O Si O Si O Si O O Si O Si O O O O Si O Si O O Si O O Si Si Si O O Si O O O O O Si Si O Si Si O Si Si Si O O O O O O O O O O O Hf Hf O Hf Hf O O O O O O O O O O O O O Hf O Hf O Hf O O O Hf O O O O Hf O O O O O Hf O Hf O Hf Hf Hf Hf Hf Hf Hf Hf O O O Hf Hf O O Hf O O O Hf O Hf O Zr O O Zr Zr Pr O Zr O Pr O Pr Pr O O O O O O O O", "tags": "1011110101001111001100110100100110001000100101010101011100000001010010011121111122212121112221212222221212111222111122121121111121221222222211121111111111111111111111", "positions_angstrom": [[1.034, 2.106, 9.561], [8.316, 8.392, 5.345], [6.107, 3.897, 11.034], [10.029, 8.069, 14.252], [2.392, 2.851, 12.288], [7.87, 7.672, 12.07], [6.318, 6.711, 5.167], [3.809, 7.182, 13.157], [1.421, 1.264, 5.42], [4.56, 2.123, 9.577], [6.534, 1.057, 5.846], [5.37, 5.598, 5.858], [6.576, 0.558, 10.243], [4.239, 4.899, 9.364], [10.605, 9.425, 13.623], [1.001, 3.454, 11.715], [9.181, 1.003, 5.487], [1.27, 0.757, 8.718], [10.006, 2.241, 13.846], [9.536, 1.684, 11.319], [0.269, 9.429, 5.621], [5.67, 9.144, 5.653], [9.268, 10.229, 12.959], [3.621, 7.52, 9.004], [2.613, 5.385, 7.462], [6.063, 7.465, 10.261], [7.86, 4.992, 8.023], [8.038, 2.604, 7.203], [4.71, 3.637, 10.331], [3.978, 0.631, 5.621], [2.709, 4.539, 6.077], [8.734, 6.23, 9.904], [4.559, 8.052, 10.209], [3.137, 3.019, 6.374], [5.168, 0.045, 7.919], [8.206, 8.943, 8.246], [1.503, 10.054, 9.759], [0.126, 0.5, 6.004], [1.202, 4.577, 5.485], [2.591, 0.856, 7.791], [3.627, 3.593, 11.571], [9.595, 8.329, 7.667], [6.825, 8.054, 5.928], [3.659, 7.742, 11.529], [2.78, 1.459, 6.29], [2.518, 1.23, 12.042], [8.992, 4.563, 5.683], [7.742, 7.348, 10.506], [10.44, 6.802, 5.693], [4.422, 9.746, 10.266], [10.389, 5.257, 6.166], [3.512, 2.616, 15.026], [3.793, 6.082, 8.302], [0.993, 8.982, 12.326], [9.576, 3.805, 9.897], [9.118, 1.401, 12.872], [3.939, 5.173, 5.19], [8.042, 10.459, 7.68], [7.034, 8.044, 7.557], [0.086, 0.824, 7.616], [4.993, 6.322, 7.259], [9.786, 8.22, 6.052], [7.77, 4.099, 6.673], [8.177, 8.799, 9.841], [9.235, 4.966, 8.892], [5.228, 0.635, 9.438], [6.305, 4.276, 6.015], [5.329, 0.082, 6.296], [10.529, 2.754, 10.638], [7.97, 1.132, 6.568], [10.423, 5.112, 7.8], [5.182, 6.362, 13.383], [5.517, 5.489, 17.899], [10.396, 7.2, 19.822], [6.381, 7.233, 23.444], [2.432, 7.406, 19.273], [5.465, 2.078, 17.651], [0.538, 3.739, 19.67], [7.79, 0.168, 19.659], [8.452, 6.836, 16.066], [9.143, 1.982, 21.682], [2.423, 8.978, 23.07], [5.01, 0.23, 21.971], [2.616, 1.623, 15.935], [10.257, 3.732, 21.971], [6.943, 5.311, 19.43], [6.422, 5.476, 21.488], [3.959, 8.744, 13.742], [10.815, 1.558, 17.655], [7.746, 7.259, 19.473], [8.823, 7.228, 23.496], [3.571, 0.229, 23.495], [3.894, 5.48, 21.683], [3.76, 3.969, 15.945], [1.13, 7.231, 23.442], [10.885, 6.182, 17.446], [6.381, 3.729, 23.446], [1.173, 8.978, 21.485], [3.571, 3.729, 23.498], [2.423, 5.479, 23.07], [8.822, 0.229, 23.494], [7.675, 8.978, 23.072], [10.424, 8.966, 17.838], [2.423, 1.977, 23.07], [3.72, 7.233, 16.257], [1.171, 5.48, 21.484], [10.512, 0.245, 19.845], [1.151, 8.964, 19.39], [5.253, 7.275, 19.891], [3.894, 1.981, 21.682], [9.145, 8.979, 21.681], [9.143, 5.48, 21.68], [9.099, 7.334, 17.936], [9.204, 0.553, 15.938], [2.419, 10.355, 18.777], [0.952, 10.428, 14.513], [8.822, 3.731, 23.498], [6.421, 1.971, 21.488], [4.114, 6.989, 18.255], [1.171, 1.97, 21.486], [4.346, 3.78, 17.968], [4.835, 10.56, 16.049], [7.674, 1.978, 23.072], [6.592, 8.987, 19.332], [4.12, 0.497, 17.971], [1.136, 5.635, 19.216], [1.276, 1.893, 19.325], [8.712, 4.719, 16.011], [5.008, 3.73, 21.974], [6.821, 2.012, 19.397], [3.571, 7.229, 23.496], [6.422, 8.977, 21.488], [5.205, 0.276, 19.685], [10.26, 0.23, 21.969], [7.674, 5.479, 23.072], [3.894, 8.979, 21.681], [1.131, 3.731, 23.44], [5.009, 7.231, 21.972], [6.381, 0.23, 23.444], [1.13, 0.23, 23.442], [10.516, 3.86, 15.83], [9.168, 0.213, 18.012], [5.282, 3.731, 19.798], [10.26, 7.23, 21.969], [5.018, 8.853, 17.858], [2.444, 9.856, 11.491], [7.198, 3.591, 15.537], [4.91, 2.287, 14.302], [0.426, 1.64, 15.578], [8.19, 7.356, 14.167], [1.91, 5.514, 15.639], [8.182, 5.394, 13.976], [4.957, 8.706, 15.526], [2.851, 5.17, 18.193], [6.171, 4.186, 13.35], [7.512, 1.51, 13.142], [6.93, 1.365, 15.703], [6.919, 9.955, 12.171], [7.988, 1.841, 17.766], [7.836, 3.619, 19.88], [8.392, 5.274, 17.954], [7.838, 9.076, 17.671], [3.101, 2.306, 18.66], [2.496, 6.437, 13.63], [6.73, 8.838, 14.484], [2.425, 3.183, 13.882]]}, "notes_on_the_results": {"known_limit": "Where our DFT code holds a lanthanide's 4f shell in the core, it uses pslibrary's PAW files with an added f projector. That projector was set by agreement with VASP, so a repeat in VASP isn't wholly independent. "}, "run_times": ["melt and quench of 2 cells with the learned potential PET-MAD, 64 runs (166 atoms): 2,256 to 5,454 s each on 4 vCPUs (AMD EPYC, Intel Xeon).", "r²SCAN relaxation in our DFT code, 128 runs (166 atoms): 138 to 1,035 s each on 16 vCPUs (AMD EPYC, Intel Xeon).", "HSE06 single point in our DFT code, 4 runs (166 atoms): 427 to 1,024 s each on 16 vCPUs (AMD EPYC, Intel Xeon)."]}